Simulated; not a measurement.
{"formula": "LaAl2", "space_group": "Fd-3m", "property": "the elastic constants, and the bulk, shear and Young's moduli", "method": {"name": "small strains, starting from the crystal as relaxed in r²SCAN+D3", "program": "our DFT code", "run_in": "r²SCAN+D3", "as_run": ["Our DFT code strained the relaxed crystal, in r²SCAN+D3."], "in_general": "The cell is strained slightly along each independent direction, its atoms are relaxed, and the elastic constants are read from the stresses, in the ground state's own method and magnetic order. The moduli are Hill's means for a dense polycrystal at 0 K. They say how a perfect crystal gives at first, and nothing of when it yields or breaks. Our DFT code, VASP or ABINIT gives the forces and stresses, and our own scripts fit the constants to them. Outside our DFT code they also relax the atoms, and they correct VASP's stress for its cutoff."}, "notes": ["Our DFT code strained the relaxed crystal, in r²SCAN+D3."], "structure": {"origin_choice": 2, "cell": {"a": 8.084}, "sites": [["La", "8a", 0.125, 0.125, 0.125], ["Al", "16d", 0.5, 0.5, 0.5]], "relaxed_in": "r²SCAN+D3", "starting_structure": "a calculated one from the Materials Project"}, "values": {"bulk_modulus_in_GPa": 73, "shear_modulus_in_GPa": 50, "Young's_modulus_in_GPa": 122}, "notes_on_the_results": {"notes": ["Elastic constants in GPa (atoms relaxed under strains of about 2%): C₁₁ = 152, C₁₂ = 32.7, C₄₄ = 44.6.", "A polycrystal, by Hill's mean: bulk modulus 72.5 GPa, shear modulus 50.2 GPa, Young's modulus 122 GPa, Poisson's ratio 0.22."]}, "run_times": {"this_calculation": ["Our DFT code, r²SCAN+D3 relaxation in a fixed cell for the elastic constants, 2 runs (6 atoms, 12×12×12 k-mesh, 3 steps): 16 to 39 s each on 16 vCPUs (AMD EPYC)."]}}